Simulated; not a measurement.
{"formula": "NaPb", "space_group": "I4_1/acd", "property": "orbital make-up of the electronic states", "method": {"name": "r²SCAN, with Löwdin's projections of the states", "program": "our DFT code", "known_error": "In our tests on 61 crystals, our DFT code and VASP agreed within 0.05 eV on a centre and 1 point on a share nine times in ten, but another choice of orbitals often changes a share by 10 to 60% of itself, and typically moves a centre by 0.1 eV, or by 0.3 for an early metal's d and 0.7 for a metal's p."}, "notes": ["Our DFT code projects the states on free atoms' orbitals, made orthogonal by Löwdin's method, and our own script averages over energy, so counts and shares are approximate.", "A shell's centre is the mean energy of the middle 80% of its filled states, over all its element's atoms, and its marks are the means around their 10% and 90% points. Its count includes its share of the bonds, so a formally empty shell has one too.", "Energies are from the valence-band top, and states are counted down to −17 eV. A shell may have gaps between its marks, so its centre is a mean and needn't be a level. Weight in a distant band can pull a mark far out, and the centre too.", "The shares of the highest filled and the lowest empty state are means over any states that are degenerate with them. Those within 0.3 eV can differ, since a flatter band nearby can outweigh that state.", "The rest of the states lies in shells that aren't named, such as most elements' outer s, or in no orbital, as between the atoms. Most metals' empty p shells aren't projected on, so their neighbours' counts and shares take in part of that weight.", "These states are calculated without spin–orbit coupling, which would split Pb 6p.", "The remaining notes are on the crystal's structure and ground state.", "Without spin–orbit coupling, the gap in r²SCAN of a compound of Pb, Bi or Po can be far wider than the real one, as it is in PbTe and Bi₂Te₃."], "caution": "The crystal's structure or ground state is in some doubt; see the notes after the results.", "values": {"filled_shells": {"Pb 6s": {"electrons_per_atom": 1.8, "centre_eV": -8.33, "lower_mark_eV": -10.7, "upper_mark_eV": -4.9}, "Pb 6p": {"electrons_per_atom": 2.8, "centre_eV": -1.87, "lower_mark_eV": -5.6, "upper_mark_eV": -0.7}}, "shares_within_0.3_eV_of_the_valence_band_top_percent": {"Pb 6p": 88, "Pb 6s": 7, "the rest": 5}, "shares_within_0.3_eV_of_the_conduction_band_bottom_percent": {"Pb 6p": 62, "Pb 6s": 10, "the rest": 28}, "shares_of_the_highest_filled_state_percent": {"Pb 6p": 89, "Pb 6s": 7, "the rest": 4}, "shares_of_the_lowest_empty_state_percent": {"Pb 6p": 49, "Pb 6s": 16, "the rest": 35}}, "structure": {"origin_choice": 2, "cell": {"a": 10.589, "c": 17.844}, "sites": [["Na", "16e", 0.117, 0, 0.25], ["Na", "16f", 0.1283, 0.3783, 0.125], ["Pb", "32g", 0.0697, 0.1193, 0.4381]], "relaxed_in": "r²SCAN", "starting_structure": "a measured one from the Crystallography Open Database"}, "ground_state": {"method": "r²SCAN", "program": "our DFT code", "energy_above_hull_meV_per_atom": 0, "magnetic_order": "none"}, "notes_on_the_results": {"notes": ["The remaining notes are on the crystal's structure and ground state.", "Only estimates put some other structures of this formula higher, so one may still be lower. They rest partly on stored DFT results in ABINIT's r²SCAN and our DFT code's r²SCAN, shifted by a fit to the scale of our DFT code's r²SCAN, and partly on a structure that a learned potential relaxed, and DFT didn't.", "The ground state's band edges weren't searched for again with spin–orbit coupling, so its gap with that may be too wide."]}, "run_times": {"this_property": ["Our DFT code, r²SCAN single point with density of states (32 atoms, 4×4×4 k-mesh, 7×7×7 k-mesh for the density of states): 1.7 min on 16 vCPUs (AMD EPYC)."]}}